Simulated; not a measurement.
{"formula": "Cu3HfTe4", "space_group": "P-43m", "property": "Bader charges", "method": {"name": "r²SCAN+rVV10, with Bader's analysis of the density", "program": "our DFT code", "known_error": "In our tests on over 100 crystals, our DFT code's and VASP's mean charges of an element differed by 0.01 e in the median, and by about 0.3 e at most, in perchlorates, where our DFT code's match a calculation with all the electrons."}, "notes": ["A Bader charge is not an oxidation state: in a salt it's usually smaller, and in an alloy it also counts how the atoms share the space.", "Our own script averages the atoms' charges, and gives any maximum of the density on a bond between two like atoms of a non-metal or metalloid to those atoms.", "Electrons between the atoms, as in an electride, count as an atom's unless the density has a maximum there.", "The values leave out spin–orbit coupling."], "structure": {"cell": {"a": 5.915}, "sites": [["Cu", "3c", 0, 0.5, 0.5], ["Hf", "1b", 0.5, 0.5, 0.5], ["Te", "4e", 0.2333, 0.2333, 0.2333]], "relaxed_in": "r²SCAN+rVV10", "starting_structure": "a calculated one from the Alexandria database"}, "values": {"mean_charges_e": {"Cu": 0.1, "Hf": 1.7, "Te": -0.5}, "mean_basin_volumes_Å3": {"Cu": 16.5, "Hf": 15.0, "Te": 35.6}}, "ground_state": {"method": "r²SCAN+rVV10", "program": "our DFT code", "energy_above_hull_meV_per_atom": 50, "magnetic_order": "none"}, "run_times": {"this_property": ["Our DFT code, r²SCAN+rVV10 single point with Bader charges (8 atoms, 500 k-points): 30 s on 4 vCPUs (AMD EPYC)."]}}